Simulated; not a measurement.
{"formula": "Ca2RhCu", "space_group": "P2_1/m", "property": "orbital make-up of the electronic states", "method": {"name": "r²SCAN, with Löwdin's projections of the states", "program": "our DFT code", "known_error": "In our tests on 61 crystals, our DFT code and VASP agreed within 0.05 eV on a centre and 1 point on a share nine times in ten, but another choice of orbitals often changes a share by 10 to 60% of itself, and typically moves a centre by 0.1 eV, or by 0.3 for an early metal's d and 0.7 for a metal's p."}, "notes": ["Our DFT code projects the states on free atoms' orbitals, made orthogonal by Löwdin's method, and our own script averages over energy, so counts and shares are approximate.", "A shell's centre is the mean energy of the middle 80% of its filled states, over all its element's atoms, and its marks are the means around their 10% and 90% points. Its count includes its share of the bonds, so a formally empty shell has one too.", "Energies are from the Fermi level, and states are counted down to −12 eV. A shell may have gaps between its marks, so its centre is a mean and needn't be a level. Weight in a distant band can pull a mark far out, and the centre too.", "Densities of states are of both spins, and are converged to about 5%, except beside narrow peaks and in dips. Those at the Fermi level are averaged over about 0.1 eV, so beside a steep edge they take in its tail.", "The rest of the states lies in shells that aren't named, such as most elements' outer s, or in no orbital, as between the atoms. Most metals' empty p shells aren't projected on, so their neighbours' counts and shares take in part of that weight.", "The empty d shell of Ca is projected on for the shares, and not for the counts.", "The d shell of Ca is wide enough to take in part of the neighbours' states, so its weight at the Fermi level can be too high."], "values": {"filled_shells": {"Rh 4d": {"electrons_per_atom": 9.0, "centre_eV": -1.7, "lower_mark_eV": -3.3, "upper_mark_eV": -0.9}, "Cu 3d": {"electrons_per_atom": 9.8, "centre_eV": -2.87, "lower_mark_eV": -3.4, "upper_mark_eV": -1.5}}, "states_at_the_fermi_level_per_eV_per_atom": 0.39, "mean_states_per_eV_per_atom_in_ranges_from_the_fermi_level": {"−1.5 to 0 eV": 1.25, "−0.3 to 0 eV": 0.5, "0 to 0.3 eV": 0.35, "0 to 1.5 eV": 0.47}, "shares_at_the_fermi_level_percent": {"Ca 3d": 32, "Rh 4d": 25, "Cu 3d": 6, "the rest": 37}, "states_at_the_fermi_level_per_eV_per_atom_of_its_element": {"Ca 3d": 0.25, "Rh 4d": 0.39, "Cu 3d": 0.086}}, "structure": {"cell": {"a": 5.661, "b": 4.18, "c": 8.123, "beta": 108.93}, "sites": [["Ca", "2e", 0.2025, 0.25, 0.4249], ["Ca", "2e", 0.7208, 0.25, 0.9336], ["Rh", "2e", 0.1633, 0.25, 0.7778], ["Cu", "2e", 0.6536, 0.25, 0.2812]], "relaxed_in": "r²SCAN", "starting_structure": "a calculated one from the Alexandria database"}, "ground_state": {"method": "r²SCAN", "program": "our DFT code", "energy_above_hull_meV_per_atom": 35, "magnetic_order": "none"}, "notes_on_the_results": {"notes": ["Within 1.5 eV of the Fermi level the density of states, per eV and atom and averaged over about 0.1 eV, is highest (2.97) at −1.35 eV. It stays above half of that from −1.58 to −1.02 eV, which reaches beyond those 1.5 eV. Within 1.5 eV of the Fermi level it is lowest (0.34) at +0.10 eV."]}, "run_times": {"this_property": ["Our DFT code, r²SCAN single point with density of states, 2 runs (8 atoms, 315 k-points, 1,728-point k-mesh for the density of states): 22 to 52 s each on 16 vCPUs.", "Of these, the runs added for the analysis of the shells (methods run: r²SCAN) used 5.9 vCPU-minutes.", "Of these, the runs added for the analysis of the Fermi level (methods run: r²SCAN) used 14 vCPU-minutes.", "A calculation may also rest on runs that weren't added for it."]}}